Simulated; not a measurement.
{"formula": "Mg4Pd2InGa", "space_group": "P-6m2", "property": "optical response and colour of a metal", "method": {"name": "r²SCAN", "program": "dft", "known_error": "In our tests on 21 metals, its reflectance near 633 nm missed the measured one by 4 percentage points in the median, but by 19 to 28 in copper, TiN and AuAl₂, and in an earlier test by 38 in VN."}, "notes": ["The spectrum is that of independent particles, without local fields or spin–orbit coupling. The free electrons' damping isn't calculated, but taken as 0.1 eV. The transitions between bands are smeared by 0.1 eV, and their lifetimes, which would smooth peaks and dips, are left out.", "A reflectance is a flat surface's at normal incidence, and the colour is that of its mirror reflection in daylight. They and ε are means over polarisations. The film is free-standing and has that mean ε, and the sunlight is AM1.5G. The sphere is far smaller than the wavelength, and a value for a range is a mean over photon energy. The dip is the lowest clear local minimum from 390 to 750 nm, and its place is only rough.", "The lowest plasmon is taken as the first energy at which ε₁ rises through zero with an ε₂ under 2, or under 5 if that zero is sharp. The strongest peak of energy loss can lie far higher. Over 8 eV ε₁ often grazes zero, so the plasmon can be many eV wide, and another zero could have counted. Its energy hasn't been tested against measurement."], "values": {"unscreened_plasma_energy_of_free_electrons_eV": 6.02, "least_unscreened_plasma_energy_over_polarisations_eV": 4.26, "polarisation_of_plasmon_and_onset": "across c", "lowest_plasmon_eV": 13.2, "interband_onset_eV": null, "reflectance_percent": {"450 nm": 51, "550 nm": 58, "633 nm": 61, "650 nm": 61}, "permittivity_at_633_nm": {"ε1": -5.2, "ε2": 21}, "dip_in_reflectance": {"wavelength_nm": 460, "reflectance_percent": 51}, "interband_ε2": {"0.5 eV": 42, "0.75 eV": 20, "1 eV": 11, "1.25 eV": 9.9, "1.5 eV": 14, "2 eV": 19, "3 eV": 15, "5 eV": 4.0}, "plasmonic_quality_−ε1/ε2_at_633_nm": 0.25, "colour_CIELAB": {"L*": 81, "a*": 1, "b*": 5, "C*": 5}, "sunlight_absorbed_by_an_opaque_piece_percent": 35, "daylight_through_a_10_nm_film_percent": 26, "width_of_hyperbolic_range_eV": 0.25, "absorption_of_a_small_sphere_in_water_um2_per_um3": {"400 to 700 nm": 17, "700 to 1350 nm": 5.4}, "mean_interband_ε2_from_800_to_2500_nm": 17}, "structure": {"cell": {"a": 4.523, "c": 8.548}, "sites": [["Mg", "2g", 0, 0, 0.3333], ["Mg", "2h", "1/3", "2/3", 0.1722], ["Pd", "1a", 0, 0, 0], ["Pd", "1d", "1/3", "2/3", 0.5], ["In", "1e", "2/3", "1/3", 0], ["Ga", "1f", "2/3", "1/3", 0.5]], "relaxed_in": "r²SCAN", "starting_structure": "a calculated one from the Open Quantum Materials Database"}, "ground_state": {"method": "r²SCAN", "program": "dft", "energy_above_hull_meV_per_atom": 26, "magnetic_order": "none"}, "notes_on_the_results": {"notes": ["The free electrons' plasma energy is 6.02 eV (6.7 across c and 4.3 along c). The plasmon is given for light polarised across c, where the crystal conducts best. With the transitions between bands, the lowest plasmon lies at 13.20 eV, where that polarisation's ε₁ rises through zero and ε₂, with the free electrons' part, is 0.55.", "Up to 8 eV, the mean ε₂ of the transitions between bands has a local peak of 21 at 1.8 eV. For light polarised across c, the ε₂ of the transitions between bands is already over 1 at 0.3 eV, the lowest energy that is looked at, so no onset is given. A clear window, in which it stays under 1 just above the plasmon, is looked for only where the plasmon lies under 5 eV.", "The absorption of a small sphere of it in water has no strong, clear peak between 0.5 and 5 eV, but rises to 130 μm² per μm³ by 5 eV. The sphere's plasmon needs ε₁ near −3.5 and a small ε₂.", "From 1.22 eV to 1.47 eV the crystal is hyperbolic: ε₁ is negative for one polarisation and positive for another, and in both larger in size than ε₂. The loss matters least at 1.36 eV, where ε is −18 + 12i across c and 16 + 14i along c. Its lower end is set by the positive ε₁, and just beyond it ε is 10 + 10i along c. Its upper end is set by the negative ε₁, and just beyond it ε is −12 + 13i across c."]}, "run_times": {"this_property": ["r²SCAN single point with independent-particle optics (8 atoms, 500 k-points, 108 bands, k·p interpolation between the k-points): 67 s on 4 vCPUs (AMD EPYC)."]}}